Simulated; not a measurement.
{"formula": "SrCuMnS3", "space_group": "P2_1/m", "property": "band gap", "method": {"name": "HSE06, without phonons or spin–orbit coupling", "program": "dft", "known_error": "In our tests HSE06 left no gap in two magnets that are measured to have one of about 1 eV or more."}, "notes": ["The calculation keeps the crystal's symmetry, so it could miss a gap that needs orbitals or charges to order, or atoms to pair.", "The remaining notes are on the crystal's structure and ground state.", "Without a U, r²SCAN can turn an insulating sulfide or selenide with moments into a metal, as r²SCAN did GaV₄S₈ in our tests, though most such metals had no gap in HSE06 either.", "r²SCAN can give a metal moments that are too large, or that the real one lacks, and can choose the wrong order."], "caution": "The crystal's structure or ground state is in some doubt; see the notes after the results.", "values": {"band_gap_eV": 0.0}, "structure": {"cell": {"a": 3.826, "b": 9.414, "c": 6.635, "beta": 105.19}, "sites": [["Sr", "2e", 0.2686, 0.25, 0.5027], ["Cu", "2e", 0.543, 0.25, 0.065], ["Mn", "2a", 0, 0, 0], ["S", "2e", 0.9489, 0.25, 0.8685], ["S", "4f", 0.342, 0.5497, 0.7364]], "relaxed_in": "r²SCAN", "starting_structure": "a calculated one from the Alexandria database"}, "ground_state": {"method": "r²SCAN", "program": "dft", "energy_above_hull_meV_per_atom": 59, "band_gap_eV": 0.0, "magnetic_order": "ferromagnetic", "kind_of_order_is_decided_in_this_method": false}, "notes_on_the_results": {"notes": ["It isn't counted as a half-metal in HSE06: the minority spin has a gap of 2.21 eV, but the Fermi level lies at or beyond its lower edge.", "The remaining notes are on the crystal's structure and ground state.", "The magnetic order is undecided, since the lowest states are too close to rank with confidence."]}, "run_times": {"this_property": ["HSE06 single point with band energies, 2 runs (12 atoms, 84 k-points, bands at 11 k-points, spin-polarised): 81 s to 1.8 min each on 16 vCPUs (AMD EPYC).", "PBEsol+U single point, 2 runs (12 atoms, 12 k-points, spin-polarised): 6 to 10 s each on 4 vCPUs (AMD EPYC).", "PBEsol+U search for the lowest filling of the orbitals (12 atoms, 12 k-points, spin-polarised, light settings): 6 s on 4 vCPUs (AMD EPYC).", "Together these used 51 vCPU-minutes."]}}